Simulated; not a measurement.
{"formula": "CaCr4(PO4)4", "space_group": "P1", "property": "orbital make-up of the electronic states", "method": {"name": "r²SCAN+U (U = 1 eV on Cr), with Löwdin's projections of the states", "program": "our DFT code", "known_error": "In our tests on eleven compounds of Cr to Ni, VASP's U, which acts on other orbitals than our DFT code's, gave the d states 1 to 9 points more of the valence edge, in one made the lowest empty state another band's, and moved the d states' centre up by up to 0.4 eV and the anion's p down by up to 0.6 in the five where those were compared, while another choice of orbitals often changes a share by 10 to 60% of itself."}, "notes": ["Our DFT code projects the states on free atoms' orbitals, made orthogonal by Löwdin's method, and our own script averages over energy, so counts and shares are approximate.", "A shell's centre is the mean energy of the middle 80% of its filled states, over all its element's atoms, and its marks are the means around their 10% and 90% points. Its count includes its share of the bonds, so a formally empty shell has one too.", "What a shell has below the lowest energy that is counted, as in the 2s bands of N, O and F, is left out, so its count can be short.", "Energies are from the valence-band top, and states are counted down to −12 eV. A shell may have gaps between its marks, so its centre is a mean and needn't be a level. Weight in a distant band can pull a mark far out, and the centre too.", "The U lowers the filled states of the shell that it acts on and raises the empty ones, so these figures depend on its size.", "The shares of the highest filled and the lowest empty state are means over any states that are degenerate with them. Those within 0.3 eV can differ, since a flatter band nearby can outweigh that state.", "The rest of the states lies in shells that aren't named, such as most elements' outer s, or in no orbital, as between the atoms. Most metals' empty p shells aren't projected on, so their neighbours' counts and shares take in part of that weight.", "The empty d shell of Ca is projected on for the shares, and not for the counts.", "The d shell of Ca is wide enough to take in part of the neighbours' states, so its weight in the filled states can be too high.", "The remaining notes are on the crystal's structure and ground state.", "In our tests on oxides, the gap in r²SCAN with a U missed measured ones by 0.5 eV on average, and was about as often too wide as too narrow.", "r²SCAN+U can choose the wrong magnetic order, or give one to a crystal that really has none."], "caution": "The crystal's structure or ground state is in some doubt; see the notes after the results.", "values": {"filled_shells": {"Cr 3d": {"electrons_per_atom": 4.2, "centre_eV": -2.71, "lower_mark_eV": -6.9, "upper_mark_eV": -0.3}, "P 3p": {"electrons_per_atom": 1.0, "centre_eV": -7.47, "lower_mark_eV": -8.4, "upper_mark_eV": -4.5}, "O 2p": {"electrons_per_atom": 5.0, "centre_eV": -5.25, "lower_mark_eV": -8.6, "upper_mark_eV": -2.8}}, "shares_within_0.3_eV_of_the_valence_band_top_percent": {"Cr 3d": 79, "O 2p": 14, "the rest": 6}, "shares_within_0.3_eV_of_the_conduction_band_bottom_percent": {"Cr 3d": 70, "O 2p": 20, "P 3p": 2, "the rest": 8}, "shares_of_the_highest_filled_state_percent": {"Cr 3d": 79, "O 2p": 14, "the rest": 6}, "shares_of_the_lowest_empty_state_percent": {"Cr 3d": 71, "O 2p": 18, "P 3p": 3, "the rest": 9}}, "structure": {"cell": {"a": 5.5, "b": 6.345, "c": 9.272, "alpha": 76.23, "beta": 82.15, "gamma": 78.3}, "sites": [["Ca", "1a", 0.0188, -0.0084, 0.0037], ["Cr", "1a", 0.0778, 0.4803, 0.0365], ["Cr", "1a", 0.2644, 0.5852, 0.4144], ["Cr", "1a", 0.6192, 0.2815, 0.2408], ["Cr", "1a", 0.8066, 0.3785, 0.6111], ["P", "1a", 0.138, 0.1399, 0.3616], ["P", "1a", 0.2491, 0.2858, 0.7293], ["P", "1a", 0.6364, 0.587, 0.9134], ["P", "1a", 0.7413, 0.7222, 0.2857], ["O", "1a", 0.057, 0.1324, 0.7365], ["O", "1a", 0.1161, 0.4977, 0.6257], ["O", "1a", 0.1386, 0.1934, 0.1867], ["O", "1a", 0.2066, 0.8972, 0.4161], ["O", "1a", 0.2405, 0.3041, 0.8936], ["O", "1a", 0.3308, 0.2633, 0.3975], ["O", "1a", 0.3656, 0.6622, 0.9746], ["O", "1a", 0.5152, 0.2178, 0.6689], ["O", "1a", 0.5443, 0.6089, 0.2438], ["O", "1a", 0.6451, 0.5451, 0.7605], ["O", "1a", 0.6953, 0.9692, 0.2167], ["O", "1a", 0.7619, 0.3663, 0.023], ["O", "1a", 0.7439, 0.6643, 0.4541], ["O", "1a", 0.8254, 0.7331, 0.9257], ["O", "1a", 0.8827, 0.2387, 0.4317], ["O", "1a", 0.9986, 0.6379, 0.2032]], "relaxed_in": "r²SCAN+U (U = 1 eV on Cr)", "starting_structure": "a calculated one from the Materials Project"}, "ground_state": {"method": "r²SCAN+U", "program": "our DFT code", "energy_above_hull_meV_per_atom": 96, "magnetic_order": "ferrimagnetic"}, "notes_on_the_results": {"notes": ["The remaining notes are on the crystal's structure and ground state.", "The electrons with a U may settle in several states, and this is the lowest that a search found in this cell."]}, "run_times": {"this_property": ["Our DFT code, r²SCAN+U single point with density of states, 2 runs (25 atoms, 120 k-points, 693-point k-mesh for the density of states, spin-polarised): 12 to 13 min each on 16 vCPUs (AMD EPYC).", "Of these, the runs added for the analysis of the shells (methods run: r²SCAN+U) used 3.3 vCPU-hours.", "Of these, the runs added for the analysis of the band edges (methods run: r²SCAN+U) used 3.5 vCPU-hours.", "A calculation may also rest on runs that weren't added for it."]}}